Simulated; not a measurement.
{"capacitor": "A film of wurtzite Al₀.₆₇Sc₀.₃₃N (0001), 8 cation planes thick, at the polar bulk's lattice, on Pt(111) and under Hf-ended HfN(111)", "model": "It's a periodic stack at 0 K, which starts as one domain with abrupt, coherent interfaces, though the search may move their outermost anions. The two electrodes' slabs touch across the cell's boundary, which shorts the capacitor. The cell's area is 27.6 Å², each plane has 3 of the film's cations, and the electrodes are strained onto it. The alloy is one ordered arrangement, with the same composition in every layer, and its rarer cations in zigzag chains of neighbours across the film, so its gap can differ from a random alloy's. Unless a change is named, the film starts stoichiometric, in whole bilayers. Polarisation is counted from the flat, layered form's, so it points to the metal-polar face.", "method": "Plane-wave PAW DFT in VASP 6.6.1 at 520 eV, with 6 irreducible k-points, Gaussian smearing of 0.15 eV and no spin. For each face the learned potential PET-MAD proposed structures, from a basin-hopping search of the registry and the outermost atoms' places, at one orientation of the electrode. Where it found several low ones, they were ranked by three DFT steps each, in a film of 6 cation planes whose middle was held as in the bulk. PET-MAD alone chose the two electrodes' registry on each other. The whole stack's atoms and its third cell vector were then relaxed in r²SCAN+rVV10, with PET-MAD proposing the steps. Every other method is a single point on that structure. A barrier is the distance from the Fermi level to the film's band edge, extrapolated to its outermost cations along the straight line of the electrostatic potential at its middle's atoms, whose slope is the field. In a polar (001) fluorite that line is fitted with a tail from each face, which falls to 31% a plane, so its field is the one that the middle would have without the faces' distortions. r²SCAN+rVV10's edges are those of a crystal that repeats the film's middle, on a Γ-centred mesh and without spin–orbit coupling. Each other method's edges are those, moved by its difference from r²SCAN+rVV10 in the bulk. r²SCAN+rVV10, PBEsol, LDA and RPBE, whose gaps are too small, are each self-consistent in the whole stack, as is TASK, whose gap is wider. The values with HSE06's edges keep r²SCAN+rVV10's potential and Fermi level in the stack. The polarisation is the Berry phase of the crystal that repeats the middle, and the displacement field adds the electrons' response to the film's field, by PBEsol's optical permittivity. A layer's offset is null where it lacks a fifth or more of the bulk's anions. A contact is a pair within 1.2 times the sum of its covalent radii, and isn't a bond where anions lie between two metals.", "known_errors": "These ideal interfaces miss our marks against measured ones, which are rough, oxidised and full of defects. Our 52 barriers with HSE06's edges are a mean of 0.6 eV (28%) off, counting three that we couldn't calculate as wholly wrong, and their changes between electrodes 0.47 eV (94%), with 71% of signs right. In GaN the Fermi level always came out too near the valence band, by up to 1.2 eV. In our own tests, HSE06 in the whole stack differed from its edges alone by a mean of 0.15 eV, and by up to 0.7 (25%). An electrode twice as thick moved two stacks' barriers by up to 0.07 eV (3%), and Quantum ESPRESSO matched VASP's PBEsol barriers to a mean of 0.01 eV (under 1%). The barriers' changes on switching also miss our mark. Eight are a mean of 0.7 eV (130%) from measured ones, which is worse than guessing no change. SrRuO₃'s screening length on BaTiO₃ is 2.1 and 3.4 times two measured ones. An electrode twice as thick moved two stacks' changes by 0.05 eV (14 and 10%). The four built-in voltages that we checked against measurements were a mean of 1.3 V (about 190%) off, and two had the wrong sign. These energies have no measured values to be checked against. Faces of nearly the same energy can have very different barriers, and the search can miss a lower one. Between HfO₂, Hf₀.₅Zr₀.₅O₂ and ZrO₂ on one electrode, beyond the usual shift between those films, 30% of the barriers differed by over 0.25 eV (14% of their mean), and the worst by 2.5 eV, which can reverse the change on switching. So such a difference may come from the face that was found, and not from the film or electrode.", "numerical_checks": {"polarised_upwards": "The relaxation took 6 DFT points, and left a largest force of 0.017 eV/Å. A single point with spin kept some moments, but changed the energy by under 0.005 eV a cell, which is too little to tell whether the stack is magnetic. A finer k-mesh moves PBEsol's barriers by up to 0.017 eV (0.6% of its gap), and the voltage across the film from -1.181 to -1.154 V (by 2%).", "polarised_downwards": "The relaxation took 6 DFT points, and left a largest force of 0.024 eV/Å. A single point with spin ended with moments of up to 0.34 µB, on Pt, and an energy 0.028 eV a cell lower. A finer k-mesh moves PBEsol's barriers by up to 0.038 eV (1.3% of its gap), and the voltage across the film from -1.233 to -1.257 V (by 2%). Spin moves r²SCAN+rVV10's barriers by up to 0.004 eV (0.1% of its gap), and the voltage across the film from -1.355 to -1.362 V (by 1%)."}, "doubts": ["Some of these results are doubtful; see the notes after them."], "the_film's_bulk": {"lattice": "stress-free", "atoms_in_its_cell": 12, "that_cell's_r²SCAN+rVV10_edges_A": [5.636, 5.657, 4.96], "angles_deg": [90.0, 90.0, 119.9], "gaps_eV": {"r²SCAN+rVV10": 3.28, "PBEsol": 2.8, "LDA": 2.75, "RPBE": 2.94, "TASK": 3.93, "HSE06": 4.2}, "the_polar_phase's_r²SCAN+rVV10_polarisation_across_the_film_uC_per_cm2": 106.3, "its_PBEsol_optical_permittivity": 5.7}, "the_bottom_electrode": {"crystal": "fcc Pt", "face": "Pt(111)", "r²SCAN+rVV10_bulk_a_b_c_A": [3.935, 3.935, 3.935], "principal_strains_to_fit_the_film_percent": [1.8, 1.3], "atomic_planes": 5, "atoms_in_its_first_plane": {"Pt": 4}}, "the_top_electrode": {"crystal": "rock-salt HfN", "face": "Hf-ended HfN(111)", "r²SCAN+rVV10_bulk_a_b_c_A": [4.513, 4.513, 4.513], "principal_strains_to_fit_the_film_percent": [2.5, 2.0], "atomic_planes": 7, "atoms_in_its_first_plane": {"Hf": 3}}, "on_switching": {"about": "Each polarity has its own lowest interfaces, so these include any change in their bonding or registry, which a real electrode may not follow. The effective screening length is ε₀ times the barrier's change over the displacement field's, and is negative where that bonding outweighs the imperfect screening.", "the_bottom_electrode": {"electron_barrier_with_the_polarisation_pointing_away_less_towards_it_eV": {"r²SCAN+rVV10": -0.6, "PBEsol": -0.57, "LDA": -0.55, "RPBE": -0.58, "TASK": -0.63, "the_methods_agree_in_sign": "yes", "PBEsol_on_a_finer_k-mesh": -0.57, "r²SCAN+rVV10_with_spin": -0.61}, "r²SCAN+rVV10_effective_screening_length_A": -0.025}, "the_top_electrode": {"electron_barrier_with_the_polarisation_pointing_away_less_towards_it_eV": {"r²SCAN+rVV10": 0.57, "PBEsol": 0.52, "LDA": 0.52, "RPBE": 0.53, "TASK": 0.55, "the_methods_agree_in_sign": "yes", "PBEsol_on_a_finer_k-mesh": 0.47, "r²SCAN+rVV10_with_spin": 0.56}, "r²SCAN+rVV10_effective_screening_length_A": 0.024}, "built-in_voltage_as_the_top's_electron_barrier_less_the_bottom's_interpolated_to_no_displacement_field_V": {"r²SCAN+rVV10": -1.33, "PBEsol": -1.2, "LDA": -1.19, "RPBE": -1.22, "TASK": -1.53, "the_methods_agree_in_sign": "yes"}, "mean_of_the_two_electron_barriers_upwards_less_downwards_eV": {"r²SCAN+rVV10": -0.59, "PBEsol": -0.55, "LDA": -0.53, "RPBE": -0.56, "TASK": -0.59, "the_methods_agree_in_sign": "yes"}, "energy_polarised_upwards_less_downwards_J_per_m2": {"r²SCAN+rVV10": 2.16, "PBEsol": 2.07, "LDA": 1.95, "RPBE": 2.5, "the_methods_agree_in_sign": "yes", "PBEsol_on_a_finer_k-mesh": 2.09, "r²SCAN+rVV10_with_spin": 2.18}, "r²SCAN+rVV10_voltage_on_the_top_electrode_that_would_make_both_equally_stable_to_first_order_V": -1.03}, "polarised_upwards": {"outcome": "It stays polar, with 92% of the bulk's polarisation across its middle.", "between_the_outermost_cation_planes_A": 17.18, "barriers_at_the_bottom_and_top_eV": {"HSE06's edges on r²SCAN+rVV10's line-up": {"for_electrons": [1.99, 0.67], "for_holes": [1.9, 3.22]}, "r²SCAN+rVV10": {"for_electrons": [1.65, 0.33], "for_holes": [1.33, 2.64]}, "PBEsol": {"for_electrons": [1.36, 0.18], "for_holes": [1.13, 2.31]}, "LDA": {"for_electrons": [1.32, 0.14], "for_holes": [1.12, 2.3]}, "RPBE": {"for_electrons": [1.45, 0.25], "for_holes": [1.18, 2.38]}, "TASK": {"for_electrons": [2.12, 0.62], "for_holes": [1.5, 3.0]}, "PBEsol_on_a_finer_k-mesh": {"for_electrons": [1.35, 0.2], "for_holes": [1.14, 2.29]}}, "upward_field_in_the_film_MV_per_cm": {"r²SCAN+rVV10": -7.7, "PBEsol": -6.9, "LDA": -6.8, "RPBE": -7.0, "TASK": -8.7}, "r²SCAN+rVV10_in_the_middle": {"upward_polarisation_of_its_structure_at_no_field_uC_per_cm2": 97.3, "upward_displacement_field_uC_per_cm2": 93.5, "strain_across_the_film_percent": -0.9}, "r²SCAN+rVV10_cation_planes_from_the_bottom": {"height_A": [0.0, 2.49, 4.95, 7.4, 9.86, 12.32, 14.78, 17.18], "cations'_offset_above_their_layer's_anions_A": [0.39, 0.46, 0.46, 0.45, 0.45, 0.46, 0.45, 0.41], "that_offset_in_the_bulk_A": [0.5, 0.5, 0.5, 0.5, 0.5, 0.5, 0.5, 0.5], "states_at_the_Fermi_level_per_eV_and_cation": [0.021, 0.0048, 0.00045, 0.00012, 6.5e-05, 0.00034, 0.0018, 0.0071], "cations'_mean_Bader_charge_e": [2.23, 2.23, 2.23, 2.23, 2.23, 2.23, 2.22, 1.51]}, "r²SCAN+rVV10_interfaces": {"bottom": {"outermost_cations_to_the_electrode's_first_plane_A": 2.55, "that_plane's_buckling_A": 0.42, "outermost_non-metals'_heights_beyond_those_cations_A": {"N": [0.24, 0.47, 0.47]}, "contacts_from_the_film_to_the_electrode": [{"pair": "N–Pt", "per_nm2": 10.9, "shortest_and_mean_A": [2.1, 2.14]}, {"pair": "Sc–Pt", "per_nm2": 14.5, "shortest_and_mean_A": [2.64, 3.29]}, {"pair": "Al–Pt", "per_nm2": 21.7, "shortest_and_mean_A": [3.0, 3.03]}], "Bader_charge_of_the_electrode's_nearer_half_e_per_nm2": 0.42, "outermost_non-metals'_mean_Bader_charges_e": {"N": -1.85}, "search": "PET-MAD relaxed 192 structures, and DFT tried 4. In J/m² over the chosen one they had 0.00, 0.01, 0.24, 0.23 in r²SCAN+rVV10, roughly, and 0.00, 0.07, 0.19, 0.21 on PET-MAD."}, "top": {"outermost_cations_to_the_electrode's_first_plane_A": 2.32, "that_plane's_buckling_A": 0.02, "outermost_non-metals'_heights_beyond_those_cations_A": {"N": [-0.43, -0.42, -0.39]}, "contacts_from_the_film_to_the_electrode": [{"pair": "N–Hf", "per_nm2": 10.9, "shortest_and_mean_A": [2.7, 2.74]}, {"pair": "Al–Hf", "per_nm2": 21.7, "shortest_and_mean_A": [2.89, 2.9]}, {"pair": "Sc–Hf", "per_nm2": 10.9, "shortest_and_mean_A": [3.15, 3.15]}], "Bader_charge_of_the_electrode's_nearer_half_e_per_nm2": 3.78, "outermost_non-metals'_mean_Bader_charges_e": {"N": -2.25}, "search": "Of 192 structures relaxed on PET-MAD, no other was distinct and low enough to try in DFT."}}, "r²SCAN+rVV10_structure": {"formula": "N33Sc8Al16Hf12Pt20", "cell_A": [[5.636, 0.0, 0.0], [-2.818, 4.905, 0.0], [-0.907, -0.059, 41.017]], "atoms_x_y_z_A": "Pt 2.74 3.24 -11.72; Pt -0.23 3.24 -11.61; Pt 4.23 0.64 -11.61; Pt 1.43 0.91 -11.60; Pt 4.14 2.38 -9.31; Pt 2.81 4.87 -9.31; Pt -0.06 4.87 -9.31; Pt 1.34 2.47 -9.30; Pt 1.36 4.06 -7.06; Pt 2.75 1.60 -7.06; Pt -1.45 4.05 -7.05; Pt -0.06 1.61 -7.04; Pt 4.10 0.76 -4.85; Pt 2.80 3.19 -4.84; Pt 1.37 0.84 -4.82; Pt -0.06 3.25 -4.77; Pt 2.74 4.86 -2.81; Pt 4.24 2.27 -2.49; Pt 1.43 2.53 -2.49; Pt -0.25 4.83 -2.40; N 4.53 1.79 -0.47; N 1.71 3.00 -0.47; N -0.77 4.85 -0.24; Sc 2.72 4.84 -0.18; Al -0.04 3.17 0.09; Al 2.78 1.61 0.09; N 0.05 3.06 1.98; N 2.86 1.73 1.98; N 2.63 4.85 2.13; Sc -0.93 4.85 2.40; Al 4.64 1.61 2.53; Al 1.83 3.17 2.53; N 4.57 1.72 4.42; N 1.75 3.07 4.42; N -0.84 4.84 4.63; Sc 2.71 4.84 4.88; Al -0.03 3.16 4.98; Al 2.79 1.62 4.98; N 0.05 3.06 6.88; N 2.87 1.72 6.88; N 2.63 4.84 7.10; Sc -0.91 4.84 7.31; Al 4.65 1.62 7.45; Al 1.83 3.16 7.45; N 4.57 1.72 9.34; N 1.75 3.06 9.34; N -0.83 4.84 9.54; Sc 2.72 4.84 9.78; Al -0.03 3.16 9.90; Al 2.79 1.62 9.90; N 0.05 3.06 11.79; N 2.87 1.72 11.79; N 2.64 4.84 12.03; Sc -0.90 4.84 12.25; Al 4.64 1.63 12.36; Al 1.82 3.15 12.36; N 4.55 1.75 14.24; N 1.74 3.03 14.24; N -0.82 4.84 14.50; Sc 2.68 4.84 14.65; Al -0.02 3.14 14.84; Al 2.80 1.64 14.84; N 0.07 3.04 16.75; N 2.88 1.74 16.75; N 2.61 4.84 16.78; Sc -0.95 4.84 16.97; Al 4.67 1.58 17.28; Al 1.85 3.21 17.28; Hf 2.77 4.84 19.48; Hf 2.79 1.58 19.50; Hf -0.03 3.20 19.50; N 3.72 3.20 20.81; N 0.91 1.57 20.81; N 0.91 4.84 20.82; Hf -0.98 4.84 22.00; Hf 4.66 1.57 22.01; Hf 1.85 3.21 22.01; N 2.79 4.84 23.32; N -0.03 3.21 23.32; N 2.78 1.57 23.32; Hf 0.90 4.84 24.67; Hf 0.91 1.55 24.67; Hf 3.73 3.20 24.67; N 1.85 3.20 25.81; N -0.97 4.83 25.90; N 4.66 1.56 25.90; Hf 2.76 1.60 27.16; Hf 2.76 4.79 27.16; Hf 0.01 3.20 27.16"}}, "polarised_downwards": {"outcome": "It stays polar, with 106% of the bulk's polarisation across its middle.", "between_the_outermost_cation_planes_A": 17.54, "barriers_at_the_bottom_and_top_eV": {"HSE06's edges on r²SCAN+rVV10's line-up": {"for_electrons": [2.59, 1.24], "for_holes": [1.72, 3.08]}, "r²SCAN+rVV10": {"for_electrons": [2.25, 0.9], "for_holes": [1.15, 2.5]}, "PBEsol": {"for_electrons": [1.93, 0.7], "for_holes": [0.98, 2.21]}, "LDA": {"for_electrons": [1.87, 0.66], "for_holes": [0.99, 2.2]}, "RPBE": {"for_electrons": [2.03, 0.78], "for_holes": [1.03, 2.28]}, "TASK": {"for_electrons": [2.75, 1.17], "for_holes": [1.3, 2.87]}, "PBEsol_on_a_finer_k-mesh": {"for_electrons": [1.92, 0.66], "for_holes": [0.99, 2.25]}, "r²SCAN+rVV10_with_spin": {"for_electrons": [2.26, 0.9], "for_holes": [1.14, 2.51]}}, "upward_field_in_the_film_MV_per_cm": {"r²SCAN+rVV10": -7.7, "PBEsol": -7.0, "LDA": -6.9, "RPBE": -7.1, "TASK": -9.0}, "r²SCAN+rVV10_in_the_middle": {"upward_polarisation_of_its_structure_at_no_field_uC_per_cm2": -112.9, "upward_displacement_field_uC_per_cm2": -116.8, "strain_across_the_film_percent": 0.7}, "r²SCAN+rVV10_cation_planes_from_the_bottom": {"height_A": [0.0, 2.55, 5.05, 7.54, 10.04, 12.54, 15.03, 17.54], "cations'_offset_above_their_layer's_anions_A": [-0.59, -0.54, -0.54, -0.54, -0.54, -0.54, -0.54, -0.54], "that_offset_in_the_bulk_A": [-0.5, -0.5, -0.5, -0.5, -0.5, -0.5, -0.5, -0.5], "states_at_the_Fermi_level_per_eV_and_cation": [0.018, 0.0094, 0.00067, 0.00026, 7.4e-05, 0.00054, 0.0043, 0.053], "cations'_mean_Bader_charge_e": [2.18, 2.23, 2.23, 2.23, 2.23, 2.23, 2.22, 2.2]}, "r²SCAN+rVV10_interfaces": {"bottom": {"outermost_cations_to_the_electrode's_first_plane_A": 2.41, "that_plane's_buckling_A": 0.09, "outermost_non-metals'_heights_beyond_those_cations_A": {"N": [-0.64, -0.64, -0.5]}, "contacts_from_the_film_to_the_electrode": [{"pair": "Al–Pt", "per_nm2": 7.2, "shortest_and_mean_A": [2.51, 2.53]}, {"pair": "Sc–Pt", "per_nm2": 14.5, "shortest_and_mean_A": [2.7, 3.11]}], "Bader_charge_of_the_electrode's_nearer_half_e_per_nm2": -5.4, "outermost_non-metals'_mean_Bader_charges_e": {"N": -2.18}, "search": "PET-MAD relaxed 192 structures, and DFT tried 4. In J/m² over the chosen one they had 0.00, 0.02, 0.01, 0.26 in r²SCAN+rVV10, roughly, and 0.00, 0.01, 0.03, 0.30 on PET-MAD."}, "top": {"outermost_cations_to_the_electrode's_first_plane_A": 2.63, "that_plane's_buckling_A": 0.06, "outermost_non-metals'_heights_beyond_those_cations_A": {"N": [0.45, 0.58, 0.59]}, "contacts_from_the_film_to_the_electrode": [{"pair": "N–Hf", "per_nm2": 10.9, "shortest_and_mean_A": [2.07, 2.09]}, {"pair": "Sc–Hf", "per_nm2": 10.9, "shortest_and_mean_A": [3.21, 3.21]}, {"pair": "Al–Hf", "per_nm2": 21.7, "shortest_and_mean_A": [3.23, 3.24]}], "Bader_charge_of_the_electrode's_nearer_half_e_per_nm2": 4.78, "outermost_non-metals'_mean_Bader_charges_e": {"N": -2.12}, "search": "PET-MAD relaxed 192 structures, and DFT tried 2. In J/m² over the chosen one they had 0.00, 0.30 in r²SCAN+rVV10, roughly, and 0.00, 0.23 on PET-MAD."}}, "r²SCAN+rVV10_structure": {"formula": "N33Sc8Al16Pt20Hf12", "cell_A": [[5.636, 0.0, 0.0], [-2.818, 4.905, 0.0], [1.689, -0.721, 41.604]], "atoms_x_y_z_A": "Pt 3.98 0.78 -11.60; Pt 2.64 3.09 -11.50; Pt -0.15 3.35 -11.49; Pt 1.01 0.77 -11.48; Pt 2.53 4.81 -9.19; Pt 4.02 2.40 -9.18; Pt 1.16 2.40 -9.18; Pt -0.27 4.90 -9.18; Pt -1.65 4.05 -6.95; Pt 1.15 4.04 -6.94; Pt -0.24 1.58 -6.94; Pt 2.59 1.61 -6.92; Pt 1.18 0.79 -4.73; Pt -0.22 3.23 -4.71; Pt 2.60 3.24 -4.70; Pt 4.01 0.78 -4.69; Pt -0.23 4.86 -2.46; Pt 2.61 4.84 -2.40; Pt 1.19 2.39 -2.40; Pt 4.03 2.42 -2.37; Sc 3.75 0.07 -0.03; Al -1.81 3.30 0.01; Al 1.00 1.73 0.02; N 0.21 0.06 0.50; N 2.79 1.83 0.64; N -0.03 3.20 0.64; Al 2.86 1.73 2.52; Al 0.04 3.30 2.52; Sc 0.10 0.06 2.61; N 3.65 0.06 3.00; N -1.74 3.18 3.14; N 1.08 1.85 3.14; Al 1.00 1.75 5.01; Al -1.82 3.28 5.02; Sc 3.73 0.07 5.11; N 0.20 0.07 5.45; N 2.77 1.85 5.65; N -0.04 3.18 5.65; Al 2.85 1.75 7.52; Al 0.03 3.29 7.52; Sc 0.12 0.07 7.58; N 3.66 0.07 7.96; N -1.74 3.19 8.15; N 1.07 1.84 8.15; Al -1.82 3.29 10.02; Al 1.00 1.75 10.02; Sc 3.74 0.07 10.09; N 0.19 0.07 10.47; N 2.78 1.85 10.64; N -0.04 3.19 10.64; Al 2.85 1.75 12.50; Al 0.03 3.29 12.50; Sc 0.12 0.07 12.60; N 3.65 0.07 12.94; N -1.74 3.18 13.14; N 1.08 1.86 13.14; Al -1.82 3.29 15.01; Al 0.99 1.76 15.01; Sc 3.72 0.07 15.06; N 0.17 0.07 15.41; N 2.77 1.84 15.66; N -0.04 3.20 15.66; Al 2.85 1.74 17.53; Al 0.03 3.31 17.53; Sc 0.09 0.07 17.56; N 3.64 0.07 17.99; N -1.76 3.19 18.12; N 1.06 1.85 18.13; Hf 3.79 0.07 20.13; Hf -1.86 3.36 20.19; Hf 0.96 1.69 20.19; N 1.91 3.36 21.52; N 1.89 0.07 21.53; N -0.92 1.69 21.53; Hf 2.84 1.70 22.71; Hf 0.02 3.34 22.72; Hf 0.02 0.07 22.73; N 0.96 1.71 24.03; N 3.77 0.07 24.03; N -1.86 3.34 24.03; Hf -0.93 1.71 25.36; Hf 1.89 3.33 25.37; Hf 1.91 0.07 25.37; N 0.02 0.07 26.51; N 0.02 3.33 26.61; N 2.84 1.70 26.62; Hf 3.82 0.06 27.86; Hf -1.89 3.38 27.87; Hf 0.93 1.66 27.87"}}, "notes_on_the_results": {"doubts": ["With the film polarised upwards, in PBEsol, LDA and RPBE a band edge at a face is within 0.3 eV of the Fermi level or past it, which may pin those methods there."]}, "run_times": ["r²SCAN+rVV10 relaxation of the film's bulk crystal in VASP (12 atoms): 1,844 s on 32 vCPUs (AMD EPYC).", "r²SCAN+rVV10, PBEsol, LDA, RPBE, TASK band edges of the film's bulk crystal in VASP (12 atoms): 82 s on 32 vCPUs (Intel Xeon).", "HSE06 band edges of the film's bulk crystal in VASP (12 atoms): 927 s on 32 vCPUs (AMD EPYC).", "r²SCAN+rVV10 Berry phases and PBEsol optical permittivity of the film's bulk crystal in VASP (12 atoms): 672 s on 32 vCPUs (AMD EPYC).", "r²SCAN+rVV10 relaxation of an electrode's bulk crystal in VASP, 2 runs (4 to 8 atoms): 309 to 1,082 s each on 16 vCPUs (AMD EPYC).", "search for an interface's structure with the learned potential PET-MAD, 4 runs (44 to 45 atoms): 136 to 263 s each on 32 vCPUs (AMD EPYC, Intel Xeon).", "first relaxation of a capacitor with the learned potential PET-MAD, 11 runs (56 to 89 atoms): 11 to 23 s each on 8 vCPUs (AMD EPYC, Intel Xeon).", "r²SCAN+rVV10 relaxation of a capacitor in VASP, with steps from PET-MAD, 11 runs (56 to 89 atoms): 666 to 7,289 s each on 32 vCPUs (AMD EPYC, Intel Xeon).", "search for the contact between two electrodes with the learned potential PET-MAD (41 atoms): 36 s on 32 vCPUs (AMD EPYC).", "r²SCAN+rVV10 single point of a capacitor in VASP, with Bader charges by critic2, 2 runs (89 atoms): 904 to 1,010 s each on 32 vCPUs (AMD EPYC, Intel Xeon).", "PBEsol, LDA, RPBE single points of a capacitor in VASP, 2 runs (89 atoms): 689 to 1,491 s each on 32 vCPUs (AMD EPYC).", "PBEsol single point of a capacitor in VASP, 2 runs (89 atoms): 790 to 1,392 s each on 32 vCPUs (AMD EPYC, Intel Xeon).", "r²SCAN+rVV10 single point of a capacitor with spin in VASP, 2 runs (89 atoms): 3,386 to 3,422 s each on 32 vCPUs (AMD EPYC).", "TASK single point of a capacitor in VASP, 2 runs (89 atoms): 806 to 882 s each on 32 vCPUs (AMD EPYC, Intel Xeon).", "r²SCAN+rVV10 band edges and Berry phase of a crystal that repeats the film's middle in VASP, 2 runs (12 atoms): 79 to 83 s each on 32 vCPUs (AMD EPYC, Intel Xeon)."]}